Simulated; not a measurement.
{"title": "CH₃F breaking its C–F bond, on bare θ-TaN(0001), ending in Ta", "sort": "an etchant's dissociation", "process": "chemical etching, by neutral molecules or atoms in a vacuum, with no ions, light or solvent", "equation": "the surface + CH₃F(g) → CH₃ (on 3 Ta) + F (on 3 Ta)", "notation": "A star marks an atom that is bound to the rest of the solid, a dot a dangling bond, and (g) one molecule or atom in the gas.", "surface": "bare θ-TaN(0001), ending in Ta.", "molecules": ["CH₃F, fluoromethane"], "series": [{"series": "A molecule breaks one of its bonds on a bare surface (the surface: bare θ-TaN(0001), ending in Ta)", "what_changes": "the etchant", "here": "CH₃F"}, {"series": "A molecule breaks one of its bonds on a bare surface (the etchant: CH₃F)", "what_changes": "the surface and its site", "here": "bare θ-TaN(0001), ending in Ta"}], "method": {"slab": "The slab was cut from the bulk crystal, with 7 atomic layers, and Ta outermost on both sides. The lowest 3 are held at the bulk's places. For this record DFT relaxed all but the 36 held atoms of the slab's 84 (Ta₄₈N₃₆), in a periodic cell of 10.15 by 10.15 Å at 120° (0.89 nm²) that is 25 Å high.", "dft": "Plane-wave PAW DFT, with a cutoff of 570 eV (around which the plane waves fade out), a 3×3 mesh of k-points shifted from Γ by 0.5 and 0.5 of a step, Gaussian smearing of 0.2 eV and a dipole correction. Each gas is one molecule in a box, at the same cutoff. Structures were converged on r²SCAN+rVV10's own forces, to 0.03 eV/Å unless a doubt says otherwise, by our optimiser, in which a learned potential only chooses the next point. Each energy is then a single point with a search for lower electronic states, magnetic ones included. The values in rev-vdW-DF2 and RPBE are such single points on r²SCAN+rVV10's structures, and not those methods' own minima or saddles. RPBE has no dispersion term, so can put a state that dispersion binds, as it does a large adsorbed molecule, far too high.", "search": "Paths were searched with the potential PET-MAD (PET-MAD-S 1.6, learned from r²SCAN without spin), with D3(BJ) added. From 2 choices of reacting atoms it relaxed 112 poses with the bonds half made, tried to climb from 18 of them to saddles, and drove the bonds from 10 other starts, and found 9 paths, repeats included. The choices were of these sorts: with only F drawn to Ta; with F drawn to Ta and C to Ta. 4 of the lowest paths were then tried in DFT. The record gives one that runs downhill from the gas if there is one, and otherwise the lowest, preferring those without side reactions. Each saddle has a negative curvature in DFT, and was followed down on both sides. A lower path, or another reaction altogether, may exist. Any barrier between the gas and the path's start wasn't searched for in DFT. Beside those counts, a second search from 40 new starts, with another learned potential, offered DFT no further path. The lowest product was sought from poses of the whole gas, and then by 400 relaxations in another learned potential, with the fragments set down at random sites or as in like cases' products. DFT relaxed 4 of the forms that those searches gave. The times that are listed leave out those searches' runs on the potentials.", "zero_point_terms": "They are harmonic, from the vibrations of 9 atoms at and around the reacting bonds, with all the others held.", "warnings": "The optimiser's points go through the program's interface for dynamics, which can warn of a trajectory's energy whenever the search jumps to an unrelated structure. A real change of electronic state at a given structure shows against its single point, and is then listed as a doubt."}, "known_errors": ["This sort of step hasn't been checked against measurements. Where 17 saddles from the same search were set against experiments, mostly for small molecules on silicon and metals, r²SCAN+rVV10's energy from the gas was off by 0.38 eV on average (70% of their mean size), and too low in 16. In a related check of 14 measured bonds of H, O, Cl and I atoms to metals, r²SCAN+rVV10 overbound by a mean 12% (28% in the four with a halogen), where RPBE erred by 5%.", "In a random 44 steps with a whole barrier, a harder search from another seed moved that by a mean 0.04 eV (3%), and lowered no highest saddle by over 0.05 eV, but in two it found only a barrier 0.3 or 0.5 eV (5 or 48%) higher. Of eight with a partial or stray path, it lowered one by 1.05 eV (75% of those barriers' mean). Of 11 with no barrier, it gave a saddle in one. ", "Energies are electronic ones, extrapolated to no smearing, with no zero-point, thermal or entropy terms and no spin–orbit coupling. They hold for this slab and coverage, and the slab's size wasn't varied for this case."], "doubts": ["Some of these results are doubtful; see the notes after them."], "reacting_bonds": {"mechanism_searched": "One C–F bond parts. The halves were drawn towards open atoms of the surface, but are free to end anywhere, or to part further.", "site_and_mechanism": "with only F drawn to Ta", "bonds_to_break": ["F89–C85"], "pairs_that_the_search_drew_together": ["Ta73–F89"]}, "outcome": "One saddle was found on the path. The lowest product found with no other bond of the gas parted is another form of CH₃ (on 3 Ta) + F (on 3 Ta).", "values": [{"quantity": "barrier", "definition": "The energy of the saddle less that of the path's start.", "eV": {"r²SCAN+rVV10": 0.46, "rev-vdW-DF2": 0.54, "RPBE": 0.69}, "agreement": "The slab's 2 methods with dispersion span 0.08 eV, or 17% of r²SCAN+rVV10's value.", "zero_point_term_to_add_eV": {"r²SCAN+rVV10": -0.09}}, {"quantity": "saddle's energy from the gas", "definition": "The energy of the saddle less that of the reactants apart. It's negative where the saddle lies below the gas's level.", "eV": {"r²SCAN+rVV10": -0.07, "rev-vdW-DF2": 0.16, "RPBE": 0.78}, "agreement": "The slab's 2 methods with dispersion disagree on the sign, and span 0.23 eV. RPBE, without dispersion, has the opposite sign to r²SCAN+rVV10.", "zero_point_term_to_add_eV": {"r²SCAN+rVV10": -0.06}}, {"quantity": "reverse barrier", "definition": "The energy of the saddle less that of the path's end.", "eV": {"r²SCAN+rVV10": 4.82, "rev-vdW-DF2": 4.4, "RPBE": 4.05}, "agreement": "The slab's 2 methods with dispersion span 0.42 eV, or 9% of r²SCAN+rVV10's value.", "zero_point_term_to_add_eV": {"r²SCAN+rVV10": 0.02}}, {"quantity": "largest rise", "definition": "Each method's own largest rise from one state to a later one, between the reactants and the products, among the states that it calculated. In r²SCAN+rVV10 it's from the path's start to the saddle.", "eV": {"r²SCAN+rVV10": 0.46, "rev-vdW-DF2": 0.54, "RPBE": 0.78}, "agreement": "The slab's 2 methods with dispersion span 0.08 eV, or 17% of r²SCAN+rVV10's value.", "zero_point_term_to_add_eV": {"r²SCAN+rVV10": -0.09}}, {"quantity": "adsorption energy", "definition": "The energy of the path's start less that of the reactants apart. It's negative where the gas binds, before it reacts. Only places near the reacting sites were searched.", "eV": {"r²SCAN+rVV10": -0.53, "rev-vdW-DF2": -0.38, "RPBE": 0.09}, "agreement": "The slab's 2 methods with dispersion agree on the sign, and span 0.15 eV, or 28% of r²SCAN+rVV10's value. RPBE, without dispersion, has the opposite sign to r²SCAN+rVV10.", "zero_point_term_to_add_eV": {"r²SCAN+rVV10": 0.03}}, {"quantity": "reaction energy", "definition": "The energy of the path's end less that of the reactants apart. It's negative where the step releases energy. The product is the minimum in which this path ends, and may not be the lowest.", "eV": {"r²SCAN+rVV10": -4.89, "rev-vdW-DF2": -4.24, "RPBE": -3.27}, "agreement": "The slab's 2 methods with dispersion agree on the sign, and span 0.65 eV, or 13% of r²SCAN+rVV10's value. RPBE, without dispersion, has the same sign as r²SCAN+rVV10.", "zero_point_term_to_add_eV": {"r²SCAN+rVV10": -0.08}}, {"quantity": "reaction energy to the lowest product found", "definition": "The energy of the same bond's splitting, to the lowest product of a separate search over sites and conformers, which a learned potential proposed and DFT relaxed. No path to that product was calculated. This case's series take this value. In it C85 is bonded to H86, H87, H88, Ta78, Ta81 and Ta74; F89 is bonded to Ta73, Ta76 and Ta84.", "eV": {"r²SCAN+rVV10": -4.98, "rev-vdW-DF2": -4.34, "RPBE": -3.39}, "agreement": "The slab's 2 methods with dispersion agree on the sign, and span 0.64 eV, or 13% of r²SCAN+rVV10's value. RPBE, without dispersion, has the same sign as r²SCAN+rVV10."}], "rate_constants": {"about": "log₁₀ of rates in s⁻¹ over one saddle at one site, by harmonic transition-state theory. Each takes its method's energies, and r²SCAN+rVV10's quantum vibrations of the atoms that the zero-point terms cover, with those under 50 cm⁻¹ raised to that. The spread is that of the methods with dispersion. It isn't the whole error, since tunnelling, other paths, anharmonic motion and the other atoms' entropy are left out. None is given where a barrier is too low for the theory, or from a molecule that the method binds by under 3kT. They haven't been checked against measurements, and aren't rates of growth or etching.", "tables": [{"of": "From the gas over the saddle. It's for a free site and an ideal gas at 1 Torr, and holds while adsorbed molecules mostly desorb again. None is given where they would mostly fill the site.", "rates": [{"celsius": 25, "log10_per_second": {"r²SCAN+rVV10": 4.6, "rev-vdW-DF2": 0.7, "RPBE": -9.7}, "spread_in_decades": 3.9}, {"celsius": 250, "log10_per_second": {"r²SCAN+rVV10": 4.1, "rev-vdW-DF2": 1.9, "RPBE": -4.0}, "spread_in_decades": 2.2}, {"celsius": 600, "log10_per_second": {"r²SCAN+rVV10": 4.1, "rev-vdW-DF2": 2.8, "RPBE": -0.7}, "spread_in_decades": 1.3}]}, {"of": "From the path's start over the saddle. The molecule can desorb instead, so this doesn't rank gases by how readily they react.", "rates": [{"celsius": 25, "log10_per_second": {"r²SCAN+rVV10": 6.6, "rev-vdW-DF2": 5.3, "RPBE": null}, "spread_in_decades": 1.3}, {"celsius": 250, "log10_per_second": {"r²SCAN+rVV10": 9.6, "rev-vdW-DF2": 8.8, "RPBE": null}, "spread_in_decades": 0.8}, {"celsius": 600, "log10_per_second": {"r²SCAN+rVV10": 11.2, "rev-vdW-DF2": 10.8, "RPBE": null}, "spread_in_decades": 0.4}]}, {"of": "Backwards from the path's end over the saddle.", "rates": [{"celsius": 25, "log10_per_second": {"r²SCAN+rVV10": -67.2, "rev-vdW-DF2": -60.1, "RPBE": -54.3}, "spread_in_decades": 7.1}, {"celsius": 250, "log10_per_second": {"r²SCAN+rVV10": -31.5, "rev-vdW-DF2": -27.5, "RPBE": -24.2}, "spread_in_decades": 4.0}, {"celsius": 600, "log10_per_second": {"r²SCAN+rVV10": -12.6, "rev-vdW-DF2": -10.2, "RPBE": -8.2}, "spread_in_decades": 2.4}]}]}, "notes": ["In rev-vdW-DF2 the atoms' moments differ much from r²SCAN+rVV10's in the path's start and the saddle.", "In RPBE the atoms' moments differ much from r²SCAN+rVV10's in the path's start and the saddle."], "states": {"about": "All of these are r²SCAN+rVV10's, unless a key names another method. An atom's number is its place in the cell, and a bonded neighbour is any atom within about 1.3 times the sum of the covalent radii, which at a saddle can be a mere contact. Energies count from the surface before the step, with any arriving gas far away. An imaginary wavenumber is from DFT's curvature along a direction that the optimiser's model gave, so its size is a lower limit. Stiff vibrations are the harmonic ones above 1300 cm⁻¹, of the atoms around the reacting bonds alone. Atoms' moments are Hirshfeld's. Where a molecule has no bound empty level, its LUMO is a state of its box. A d band's centre is taken from 10 eV below the Fermi level to 5 eV above. The dipole is the whole cell's, and is positive where its positive end is on top.", "in_order": [{"state": "the surface before the step", "is": "a minimum", "bonded_neighbours_Å": {"Ta73": "N61 2.24, N70 2.24, N72 2.24"}, "bader_charges_e": {"Ta73": 0.79}, "work_function_eV": 5.23, "d_band_centres_from_the_fermi_level_eV": {"Ta73": 0.51}, "dipole_e_Å": 0.01}, {"state": "the arriving gas", "is": "a molecule of CH₃F", "lengths_Å": {"F89–C85": 1.39}, "stiff_vibrations_per_cm": [1481, 1491, 1491, 3025, 3110, 3112], "bonded_neighbours_Å": {"C85": "H87 1.09, H88 1.09, H86 1.09, F89 1.39", "F89": "C85 1.39"}, "bader_charges_e": {"C85": 0.62, "F89": -0.67}, "homo_lumo_gap_eV": {"r²SCAN+rVV10": 8.36}}, {"state": "the path's start", "is": "a minimum", "energy_eV": -0.53, "lengths_Å": {"F89–C85": 1.44, "Ta73–F89": 2.28}, "stiff_vibrations_per_cm": [1443, 1462, 1465, 3044, 3151, 3168], "bonded_neighbours_Å": {"Ta73": "N70 2.27, N72 2.27, N61 2.28, F89 2.28", "C85": "H88 1.09, H86 1.09, H87 1.09, F89 1.44", "F89": "C85 1.44, Ta73 2.28"}, "bader_charges_e": {"Ta73": 0.94, "C85": 0.48, "F89": -0.71, "sum over the atoms from the gas": -0.05}, "moments_muB": {"cell": 2.68, "Ta73": 0.17, "C85": 0.01, "F89": 0.02}, "work_function_eV": 4.23, "dipole_e_Å": 0.5}, {"state": "the saddle", "is": "a saddle", "energy_eV": -0.07, "lengths_Å": {"F89–C85": 1.71, "Ta73–F89": 2.36}, "imaginary_wavenumber_per_cm": 508, "stiff_vibrations_per_cm": [1419, 1420, 3091, 3262, 3263], "bonded_neighbours_Å": {"Ta73": "N70 2.22, N72 2.22, N61 2.26, F89 2.36", "C85": "H88 1.08, H87 1.08, H86 1.08, F89 1.71", "F89": "C85 1.71, Ta77 2.36, Ta73 2.36, Ta74 2.36"}, "bader_charges_e": {"Ta73": 0.89, "C85": 0.16, "F89": -0.73, "sum over the atoms from the gas": -0.29}, "moments_muB": {"cell": 1.27, "Ta73": 0.03, "C85": 0.22, "F89": 0.03}, "work_function_eV": 4.15, "dipole_e_Å": 0.53, "other_bonds_since_the_reactants": "Ta74–F89 and Ta77–F89 formed"}, {"state": "the path's end", "is": "a minimum", "energy_eV": -4.89, "lengths_Å": {"F89–C85": 3.02, "Ta73–F89": 2.22}, "stiff_vibrations_per_cm": [1346, 1367, 2640, 2705, 2840], "bonded_neighbours_Å": {"Ta73": "N70 2.22, N72 2.22, N61 2.24, F89 2.22, C85 2.37", "C85": "H87 1.11, H86 1.12, H88 1.13, Ta84 2.35, Ta73 2.37, Ta76 2.37", "F89": "Ta74 2.18, Ta77 2.18, Ta73 2.22"}, "bader_charges_e": {"Ta73": 1.23, "C85": -0.69, "F89": -0.78, "sum over the atoms from the gas": -1.42}, "work_function_eV": 4.68, "dipole_e_Å": 0.28, "other_bonds_since_the_reactants": "Ta73–C85, Ta74–F89, Ta76–C85, Ta76–H88, Ta77–F89, Ta84–C85 and Ta84–H86 formed"}]}, "structures": {"about": "Positions in Å of the reacting groups and the atoms that hold them, with the vacuum along +z. The minima and saddles are r²SCAN+rVV10's. The slab is periodic in its plane, so two bonded atoms may be printed a cell apart.", "the path's start": "N61 -1.69 5.86 13.19; N70 -4.22 4.40 13.19; N72 -1.70 2.94 13.19; Ta73 -2.54 4.39 14.72; Ta74 -2.53 7.34 14.64; Ta76 0.01 2.92 14.64; Ta77 0.01 5.88 14.64; Ta84 -2.53 1.45 14.63; C85 -3.05 3.61 17.97; H86 -2.62 2.63 17.79; H87 -4.12 3.62 17.81; H88 -2.77 4.02 18.93; F89 -2.48 4.50 17.00", "the saddle": "N61 -1.69 5.86 13.19; N70 -4.23 4.39 13.18; N72 -1.70 2.93 13.18; Ta73 -2.56 4.36 14.65; Ta74 -2.56 7.36 14.65; Ta76 0.01 2.91 14.64; Ta77 0.04 5.86 14.65; Ta84 -2.53 1.47 14.64; C85 -1.68 5.81 17.95; H86 -1.14 4.88 18.10; H87 -2.75 5.80 18.13; H88 -1.15 6.73 18.14; F89 -1.69 5.85 16.25", "the path's end": "N61 -1.69 5.86 13.21; N70 -4.23 4.39 13.19; N72 -1.70 2.93 13.21; Ta73 -2.57 4.38 14.65; Ta74 -2.55 7.36 14.64; Ta76 0.04 2.91 14.65; Ta77 0.05 5.88 14.64; Ta84 -2.55 1.44 14.64; C85 -1.69 2.90 16.27; H86 -2.14 1.98 16.74; H87 -2.23 3.70 16.81; H88 -0.66 2.93 16.72; F89 -1.66 5.90 16.00"}, "notes_on_the_results": {"doubts": ["θ-TaN has the structure of WC, and isn't the usual hexagonal phase, ε. Barrier films are mostly cubic or amorphous.", "The program warned of the electronic state or energy of the surface before the step (unconfirmed nonmagnetic state).", "The single point of the saddle has a force of 0.97 eV/Å, where the run that made its structure had 0.02. That run had no spin, and the single point has moments."]}, "run_times": ["search for the step's paths with the learned potential PET-MAD and D3(BJ) (89 atoms): 3,313 s on 16 vCPUs (AMD EPYC).", "starts for a second search with the learned potential PET-MAD and D3(BJ) (89 atoms): 212 s on 8 vCPUs (AMD EPYC).", "searches for saddles and their ends with a learned potential, and not DFT (89 atoms): 111 s on one shared H100.", "r²SCAN+rVV10 relaxation, with the learned potential PET-MAD choosing the steps, 8 runs (84 to 89 atoms): 389 to 2,230 s each on 16 vCPUs (AMD EPYC, AMD EPYC 9755, Intel Xeon, Intel Xeon 6975P-C).", "r²SCAN+rVV10 single point, with a search for lower electronic states, 11 runs (84 to 89 atoms): 3,016 to 13,873 s each on 16 vCPUs (AMD EPYC, AMD EPYC 9755, Intel Xeon, Intel Xeon 6975P-C).", "r²SCAN+rVV10 relaxation of a molecule in the DFT code, with the learned potential PET-MAD choosing the steps (5 atoms): 12 s on 8 vCPUs (AMD EPYC).", "r²SCAN+rVV10 single point of a molecule in the DFT code, with a search for lower electronic states (5 atoms): 22 s on 8 vCPUs (AMD EPYC).", "r²SCAN+rVV10 search for saddles and their ends in the DFT code, with the learned potential PET-MAD choosing the steps (89 atoms): 12,414 s on 16 vCPUs (Intel Xeon).", "rev-vdW-DF2 single point, with a search for lower electronic states, 2 runs (84 to 89 atoms): 652 to 1,146 s each on 16 vCPUs (AMD EPYC 9755, Intel Xeon).", "RPBE single point, with a search for lower electronic states, 2 runs (84 to 89 atoms): 392 to 1,018 s each on 16 vCPUs (AMD EPYC, AMD EPYC 9755).", "rev-vdW-DF2 single point of a molecule in the DFT code, with a search for lower electronic states (5 atoms): 15 s on 8 vCPUs (AMD EPYC).", "RPBE single point of a molecule in the DFT code, with a search for lower electronic states (5 atoms): 9 s on 8 vCPUs (AMD EPYC).", "rev-vdW-DF2 single points on 3 structures in the DFT code, with a search for lower electronic states (89 atoms): 5,349 s on 16 vCPUs (Intel Xeon).", "RPBE single points on 3 structures in the DFT code, with a search for lower electronic states (89 atoms): 1,797 s on 16 vCPUs (AMD EPYC).", "r²SCAN+rVV10 force constants by finite differences in the DFT code, 4 runs (84 to 89 atoms): 888 to 6,241 s each on 16 vCPUs (AMD EPYC, Intel Xeon).", "r²SCAN+rVV10 force constants by finite differences in the DFT code (5 atoms): 70 s on 8 vCPUs (AMD EPYC)."]}